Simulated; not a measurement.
{"formula": "Cs2KMn3F12", "space_group": "C2/c", "property": "infrared spectrum", "method": {"name": "r²SCAN+U (U = 1.7 eV on Mn), from the harmonic vibrations at Γ and the Born charges, with those charges from Berry phases, and with the electronic permittivity in HSE06", "program": "dft", "known_error": "In our tests of r²SCAN on 200 measured infrared and Raman lines of 41 crystals, half of the frequencies were within 1.6% and nine in ten within 7%, soft ones worst, but no intensity was compared with a measurement; none of those tests was on a magnet."}, "notes": ["In our tests HSE06's electronic permittivity was 5% below the measured one in MnO, and 7 to 25% below PBEsol+U's in four oxides.", "By symmetry, the optical modes are 22Ag + 23Bg, seen in Raman spectra alone; and 30Au + 30Bu, seen in infrared spectra alone.", "Only a few kinds of bond are examined in naming a mode's motion, so it may also stretch others.", "The lines are at their harmonic, transverse frequencies. Stability away from Γ wasn't calculated. Intensities are areas, averaged over directions and for a mole of the formula as it's written. A relative one has the largest as 100, and is null where symmetry forbids the line. Brackets give the direction of the field that is absorbed. Only the main shares of the kinetic energy are given.", "The remaining notes are on the crystal's structure and ground state.", "In our tests on five chlorides and bromides, the gap in r²SCAN with a U was up to 1.5 eV too narrow. We have tested no fluoride, whose gap may be several eV too narrow.", "r²SCAN+U can choose the wrong magnetic order, or give one to a crystal that really has none."], "caution": "The crystal's structure or ground state is in some doubt; see the notes after the results.", "structure": {"cell": {"a": 13.145, "b": 7.61, "c": 12.611, "beta": 108.52}, "sites": [["Cs", "8f", 0.1912, 0.2135, 0.3244], ["K", "4e", 0, 0.7266, 0.25], ["Mn", "4a", 0, 0, 0], ["Mn", "4b", 0, 0.5, 0], ["Mn", "4c", 0.25, 0.25, 0], ["F", "8f", 0.0116, 0.0318, 0.146], ["F", "8f", 0.0519, 0.2327, 0.533], ["F", "8f", 0.0718, 0.4621, 0.1479], ["F", "8f", 0.1246, 0.4474, 0.9616], ["F", "8f", 0.164, 0.0773, 0.0354], ["F", "8f", 0.2015, 0.1842, 0.8526]], "relaxed_in": "r²SCAN+U (U = 1.7 eV on Mn)", "starting_structure": "a calculated one from the Materials Project"}, "values": {"infrared_active_lines": 60, "strongest_line_cm-1": 624, "its_intensity_km_per_mol": 729, "total_intensity_km_per_mol": 4458, "highest_polar_longitudinal_frequency_cm-1": 694, "lines": [{"frequency_cm-1": 36, "symmetry": "Bg", "relative_intensity": null, "raman_active": true, "kinetic_energy": "Cs 94%"}, {"frequency_cm-1": 41, "symmetry": "Au (∥ b)", "relative_intensity": 0, "raman_active": false, "kinetic_energy": "Cs 91%"}, {"frequency_cm-1": 43, "symmetry": "Ag", "relative_intensity": null, "raman_active": true, "kinetic_energy": "Cs 92%"}, {"frequency_cm-1": 44, "symmetry": "Bu (⊥ b)", "relative_intensity": 3, "raman_active": false, "kinetic_energy": "Cs 71%, F 16%"}, {"frequency_cm-1": 46, "symmetry": "Au (∥ b)", "relative_intensity": 0, "raman_active": false, "kinetic_energy": "F 46%, Mn 33%, Cs 21%"}, {"frequency_cm-1": 47, "symmetry": "Ag", "relative_intensity": null, "raman_active": true, "kinetic_energy": "Cs 72%, F 26%"}, {"frequency_cm-1": 49, "symmetry": "Bg", "relative_intensity": null, "raman_active": true, "kinetic_energy": "F 66%, Cs 26%"}, {"frequency_cm-1": 50, "symmetry": "Bu (⊥ b)", "relative_intensity": 2, "raman_active": false, "kinetic_energy": "F 48%, Mn 34%, Cs 18%"}, {"frequency_cm-1": 51, "symmetry": "Bg", "relative_intensity": null, "raman_active": true, "kinetic_energy": "Cs 66%, F 34%"}, {"frequency_cm-1": 53, "symmetry": "Au (∥ b)", "relative_intensity": 0, "raman_active": false, "kinetic_energy": "Cs 72%, F 16%"}, {"frequency_cm-1": 59, "symmetry": "Ag", "relative_intensity": null, "raman_active": true, "kinetic_energy": "Cs 74%, F 24%"}, {"frequency_cm-1": 61, "symmetry": "Ag", "relative_intensity": null, "raman_active": true, "kinetic_energy": "F 73%, Cs 26%"}, {"frequency_cm-1": 64, "symmetry": "Bu (⊥ b)", "relative_intensity": 4, "raman_active": false, "kinetic_energy": "Cs 46%, F 27%, Mn 20%"}, {"frequency_cm-1": 67, "symmetry": "Bu (⊥ b)", "relative_intensity": 3, "raman_active": false, "kinetic_energy": "Cs 76%"}, {"frequency_cm-1": 68, "symmetry": "Bg", "relative_intensity": null, "raman_active": true, "kinetic_energy": "Cs 69%, F 27%"}, {"frequency_cm-1": 69, "symmetry": "Au (∥ b)", "relative_intensity": 4, "raman_active": false, "kinetic_energy": "Cs 58%, F 24%, Mn 16%"}, {"frequency_cm-1": 81, "symmetry": "Au (∥ b)", "relative_intensity": 0, "raman_active": false, "kinetic_energy": "F 53%, Mn 37%"}, {"frequency_cm-1": 84, "symmetry": "Ag", "relative_intensity": null, "raman_active": true, "kinetic_energy": "F 71%, Cs 27%"}, {"frequency_cm-1": 87, "symmetry": "Bg", "relative_intensity": null, "raman_active": true, "kinetic_energy": "F 82%"}, {"frequency_cm-1": 90, "symmetry": "Bu (⊥ b)", "relative_intensity": 3, "raman_active": false, "kinetic_energy": "F 44%, Mn 29%, K 26%"}, {"frequency_cm-1": 95, "symmetry": "Bg", "relative_intensity": null, "raman_active": true, "kinetic_energy": "F 69%, Cs 24%"}, {"frequency_cm-1": 95, "symmetry": "Au (∥ b)", "relative_intensity": 2, "raman_active": false, "kinetic_energy": "F 53%, Mn 38%"}, {"frequency_cm-1": 97, "symmetry": "Bu (⊥ b)", "relative_intensity": 0, "raman_active": false, "kinetic_energy": "F 50%, Mn 37%"}, {"frequency_cm-1": 104, "symmetry": "Au (∥ b)", "relative_intensity": 1, "raman_active": false, "kinetic_energy": "F 45%, Mn 32%, K 22%"}, {"frequency_cm-1": 105, "symmetry": "Ag", "relative_intensity": null, "raman_active": true, "kinetic_energy": "F 96%"}, {"frequency_cm-1": 112, "symmetry": "Bu (⊥ b)", "relative_intensity": 0, "raman_active": false, "kinetic_energy": "F 58%, Mn 37%"}, {"frequency_cm-1": 117, "symmetry": "Au (∥ b)", "relative_intensity": 0, "raman_active": false, "kinetic_energy": "F 59%, Mn 33%"}, {"frequency_cm-1": 117, "symmetry": "Bu (⊥ b)", "relative_intensity": 5, "raman_active": false, "kinetic_energy": "F 49%, K 33%, Mn 17%"}, {"frequency_cm-1": 118, "symmetry": "Bg", "relative_intensity": null, "raman_active": true, "kinetic_energy": "K 58%, F 38%"}, {"frequency_cm-1": 125, "symmetry": "Bu (⊥ b)", "relative_intensity": 8, "raman_active": false, "kinetic_energy": "F 41%, K 36%, Mn 21%"}, {"frequency_cm-1": 125, "symmetry": "Ag", "relative_intensity": null, "raman_active": true, "kinetic_energy": "K 64%, F 32%"}, {"frequency_cm-1": 129, "symmetry": "Au (∥ b)", "relative_intensity": 0, "raman_active": false, "kinetic_energy": "F 63%, Mn 30%"}, {"frequency_cm-1": 136, "symmetry": "Bg", "relative_intensity": null, "raman_active": true, "kinetic_energy": "F 66%, K 32%"}, {"frequency_cm-1": 137, "symmetry": "Bu (⊥ b)", "relative_intensity": 1, "raman_active": false, "kinetic_energy": "F 64%, Mn 29%"}, {"frequency_cm-1": 139, "symmetry": "Au (∥ b)", "relative_intensity": 1, "raman_active": false, "kinetic_energy": "F 66%, Mn 32%"}, {"frequency_cm-1": 140, "symmetry": "Ag", "relative_intensity": null, "raman_active": true, "kinetic_energy": "F 98%"}, {"frequency_cm-1": 149, "symmetry": "Bg", "relative_intensity": null, "raman_active": true, "kinetic_energy": "F 59%, K 40%"}, {"frequency_cm-1": 155, "symmetry": "Ag", "relative_intensity": null, "raman_active": true, "kinetic_energy": "F 98%"}, {"frequency_cm-1": 157, "symmetry": "Bg", "relative_intensity": null, "raman_active": true, "kinetic_energy": "F 87%"}, {"frequency_cm-1": 160, "symmetry": "Au (∥ b)", "relative_intensity": 0, "raman_active": false, "kinetic_energy": "K 44%, F 34%, Mn 22%"}, {"frequency_cm-1": 162, "symmetry": "Bu (⊥ b)", "relative_intensity": 0, "raman_active": false, "kinetic_energy": "F 41%, K 36%, Mn 23%"}, {"frequency_cm-1": 171, "symmetry": "Ag", "relative_intensity": null, "raman_active": true, "kinetic_energy": "F 100%"}, {"frequency_cm-1": 171, "symmetry": "Bg", "relative_intensity": null, "raman_active": true, "kinetic_energy": "F 98%"}, {"frequency_cm-1": 175, "symmetry": "Au (∥ b)", "relative_intensity": 0, "raman_active": false, "kinetic_energy": "F 95%"}, {"frequency_cm-1": 176, "symmetry": "Bg", "relative_intensity": null, "raman_active": true, "kinetic_energy": "F 99%"}, {"frequency_cm-1": 178, "symmetry": "Bu (⊥ b)", "relative_intensity": 1, "raman_active": false, "kinetic_energy": "F 88%"}, {"frequency_cm-1": 183, "symmetry": "Ag", "relative_intensity": null, "raman_active": true, "kinetic_energy": "F 94%"}, {"frequency_cm-1": 191, "symmetry": "Au (∥ b)", "relative_intensity": 0, "raman_active": false, "kinetic_energy": "F 80%, Mn 19%"}, {"frequency_cm-1": 192, "symmetry": "Ag", "relative_intensity": null, "raman_active": true, "kinetic_energy": "F 82%, K 18%"}, {"frequency_cm-1": 195, "symmetry": "Bu (⊥ b)", "relative_intensity": 3, "raman_active": false, "kinetic_energy": "F 74%, Mn 15%"}, {"frequency_cm-1": 202, "symmetry": "Bg", "relative_intensity": null, "raman_active": true, "kinetic_energy": "F 72%, K 28%"}, {"frequency_cm-1": 205, "symmetry": "Au (∥ b)", "relative_intensity": 0, "raman_active": false, "kinetic_energy": "F 94%"}, {"frequency_cm-1": 209, "symmetry": "Bu (⊥ b)", "relative_intensity": 0, "raman_active": false, "kinetic_energy": "F 93%"}, {"frequency_cm-1": 216, "symmetry": "Bu (⊥ b)", "relative_intensity": 0, "raman_active": false, "kinetic_energy": "F 65%, Mn 31%"}, {"frequency_cm-1": 217, "symmetry": "Au (∥ b)", "relative_intensity": 0, "raman_active": false, "kinetic_energy": "F 64%, Mn 35%"}, {"frequency_cm-1": 236, "symmetry": "Ag", "relative_intensity": null, "raman_active": true, "kinetic_energy": "F 100%"}, {"frequency_cm-1": 236, "symmetry": "Bg", "relative_intensity": null, "raman_active": true, "kinetic_energy": "F 100%"}, {"frequency_cm-1": 243, "symmetry": "Bu (⊥ b)", "relative_intensity": 1, "raman_active": false, "kinetic_energy": "F 68%, Mn 31%"}, {"frequency_cm-1": 243, "symmetry": "Au (∥ b)", "relative_intensity": 14, "raman_active": false, "kinetic_energy": "F 70%, Mn 29%"}, {"frequency_cm-1": 246, "symmetry": "Bu (⊥ b)", "relative_intensity": 30, "raman_active": false, "kinetic_energy": "F 73%, Mn 26%"}, {"frequency_cm-1": 247, "symmetry": "Au (∥ b)", "relative_intensity": 0, "raman_active": false, "kinetic_energy": "F 66%, Mn 33%"}, {"frequency_cm-1": 253, "symmetry": "Bu (⊥ b)", "relative_intensity": 22, "raman_active": false, "kinetic_energy": "F 75%, Mn 23%"}, {"frequency_cm-1": 254, "symmetry": "Bu (⊥ b)", "relative_intensity": 4, "raman_active": false, "kinetic_energy": "F 58%, Mn 42%"}, {"frequency_cm-1": 254, "symmetry": "Au (∥ b)", "relative_intensity": 38, "raman_active": false, "kinetic_energy": "F 58%, Mn 42%"}, {"frequency_cm-1": 256, "symmetry": "Au (∥ b)", "relative_intensity": 10, "raman_active": false, "kinetic_energy": "F 79%, Mn 19%"}, {"frequency_cm-1": 270, "symmetry": "Bu (⊥ b)", "relative_intensity": 0, "raman_active": false, "kinetic_energy": "F 86%"}, {"frequency_cm-1": 271, "symmetry": "Au (∥ b)", "relative_intensity": 1, "raman_active": false, "kinetic_energy": "F 86%"}, {"frequency_cm-1": 278, "symmetry": "Bg", "relative_intensity": null, "raman_active": true, "kinetic_energy": "F 100%"}, {"frequency_cm-1": 279, "symmetry": "Ag", "relative_intensity": null, "raman_active": true, "kinetic_energy": "F 100%"}, {"frequency_cm-1": 281, "symmetry": "Bu (⊥ b)", "relative_intensity": 1, "raman_active": false, "kinetic_energy": "F 78%, Mn 21%"}, {"frequency_cm-1": 282, "symmetry": "Au (∥ b)", "relative_intensity": 9, "raman_active": false, "kinetic_energy": "F 79%, Mn 20%"}, {"frequency_cm-1": 284, "symmetry": "Ag", "relative_intensity": null, "raman_active": true, "kinetic_energy": "F 100%"}, {"frequency_cm-1": 286, "symmetry": "Bg", "relative_intensity": null, "raman_active": true, "kinetic_energy": "F 100%"}, {"frequency_cm-1": 287, "symmetry": "Bg", "relative_intensity": null, "raman_active": true, "kinetic_energy": "F 100%"}, {"frequency_cm-1": 293, "symmetry": "Ag", "relative_intensity": null, "raman_active": true, "kinetic_energy": "F 100%"}, {"frequency_cm-1": 317, "symmetry": "Bu (⊥ b)", "relative_intensity": 6, "raman_active": false, "kinetic_energy": "F 67%, Mn 32%", "motion": "stretches Mn–F"}, {"frequency_cm-1": 320, "symmetry": "Au (∥ b)", "relative_intensity": 10, "raman_active": false, "kinetic_energy": "F 68%, Mn 32%", "motion": "stretches Mn–F"}, {"frequency_cm-1": 321, "symmetry": "Au (∥ b)", "relative_intensity": 3, "raman_active": false, "kinetic_energy": "F 60%, Mn 40%", "motion": "stretches Mn–F"}, {"frequency_cm-1": 322, "symmetry": "Bu (⊥ b)", "relative_intensity": 22, "raman_active": false, "kinetic_energy": "F 60%, Mn 40%", "motion": "stretches Mn–F"}, {"frequency_cm-1": 329, "symmetry": "Bu (⊥ b)", "relative_intensity": 0, "raman_active": false, "kinetic_energy": "F 54%, Mn 46%", "motion": "stretches Mn–F"}, {"frequency_cm-1": 332, "symmetry": "Au (∥ b)", "relative_intensity": 1, "raman_active": false, "kinetic_energy": "F 57%, Mn 43%", "motion": "stretches Mn–F"}, {"frequency_cm-1": 358, "symmetry": "Ag", "relative_intensity": null, "raman_active": true, "kinetic_energy": "F 100%", "motion": "stretches Mn–F"}, {"frequency_cm-1": 360, "symmetry": "Bg", "relative_intensity": null, "raman_active": true, "kinetic_energy": "F 100%", "motion": "stretches Mn–F"}, {"frequency_cm-1": 426, "symmetry": "Ag", "relative_intensity": null, "raman_active": true, "kinetic_energy": "F 100%", "motion": "stretches Mn–F"}, {"frequency_cm-1": 430, "symmetry": "Bg", "relative_intensity": null, "raman_active": true, "kinetic_energy": "F 100%", "motion": "stretches Mn–F"}, {"frequency_cm-1": 443, "symmetry": "Bg", "relative_intensity": null, "raman_active": true, "kinetic_energy": "F 100%", "motion": "stretches Mn–F"}, {"frequency_cm-1": 452, "symmetry": "Ag", "relative_intensity": null, "raman_active": true, "kinetic_energy": "F 100%", "motion": "stretches Mn–F"}, {"frequency_cm-1": 527, "symmetry": "Au (∥ b)", "relative_intensity": 70, "raman_active": false, "kinetic_energy": "F 59%, Mn 41%", "motion": "stretches Mn–F"}, {"frequency_cm-1": 527, "symmetry": "Bu (⊥ b)", "relative_intensity": 13, "raman_active": false, "kinetic_energy": "F 60%, Mn 40%", "motion": "stretches Mn–F"}, {"frequency_cm-1": 530, "symmetry": "Bu (⊥ b)", "relative_intensity": 55, "raman_active": false, "kinetic_energy": "F 58%, Mn 42%", "motion": "stretches Mn–F"}, {"frequency_cm-1": 531, "symmetry": "Au (∥ b)", "relative_intensity": 5, "raman_active": false, "kinetic_energy": "F 58%, Mn 42%", "motion": "stretches Mn–F"}, {"frequency_cm-1": 534, "symmetry": "Ag", "relative_intensity": null, "raman_active": true, "kinetic_energy": "F 100%", "motion": "stretches Mn–F"}, {"frequency_cm-1": 536, "symmetry": "Bg", "relative_intensity": null, "raman_active": true, "kinetic_energy": "F 100%", "motion": "stretches Mn–F"}, {"frequency_cm-1": 543, "symmetry": "Ag", "relative_intensity": null, "raman_active": true, "kinetic_energy": "F 100%", "motion": "stretches Mn–F"}, {"frequency_cm-1": 545, "symmetry": "Bg", "relative_intensity": null, "raman_active": true, "kinetic_energy": "F 100%", "motion": "stretches Mn–F"}, {"frequency_cm-1": 547, "symmetry": "Bu (⊥ b)", "relative_intensity": 32, "raman_active": false, "kinetic_energy": "F 60%, Mn 40%", "motion": "stretches Mn–F"}, {"frequency_cm-1": 547, "symmetry": "Au (∥ b)", "relative_intensity": 21, "raman_active": false, "kinetic_energy": "F 60%, Mn 40%", "motion": "stretches Mn–F"}, {"frequency_cm-1": 553, "symmetry": "Bg", "relative_intensity": null, "raman_active": true, "kinetic_energy": "F 100%", "motion": "stretches Mn–F"}, {"frequency_cm-1": 563, "symmetry": "Ag", "relative_intensity": null, "raman_active": true, "kinetic_energy": "F 100%", "motion": "stretches Mn–F"}, {"frequency_cm-1": 600, "symmetry": "Au (∥ b)", "relative_intensity": 5, "raman_active": false, "kinetic_energy": "F 56%, Mn 44%", "motion": "stretches Mn–F"}, {"frequency_cm-1": 601, "symmetry": "Bu (⊥ b)", "relative_intensity": 31, "raman_active": false, "kinetic_energy": "F 56%, Mn 44%", "motion": "stretches Mn–F"}, {"frequency_cm-1": 610, "symmetry": "Bu (⊥ b)", "relative_intensity": 56, "raman_active": false, "kinetic_energy": "F 56%, Mn 44%", "motion": "stretches Mn–F"}, {"frequency_cm-1": 624, "symmetry": "Bu (⊥ b)", "relative_intensity": 100, "raman_active": false, "kinetic_energy": "F 55%, Mn 45%", "motion": "stretches Mn–F"}, {"frequency_cm-1": 629, "symmetry": "Au (∥ b)", "relative_intensity": 1, "raman_active": false, "kinetic_energy": "F 57%, Mn 43%", "motion": "stretches Mn–F"}, {"frequency_cm-1": 690, "symmetry": "Au (∥ b)", "relative_intensity": 0, "raman_active": false, "kinetic_energy": "F 57%, Mn 43%", "motion": "stretches Mn–F"}]}, "ground_state": {"method": "r²SCAN+U", "program": "dft", "energy_above_hull_meV_per_atom": 0, "magnetic_order": "ferromagnetic", "kind_of_order_is_decided_in_this_method": false}, "notes_on_the_results": {"notes": ["The Born charges, as means over directions and each element's atoms, are 1.36 for Cs, 1.21 for K, 3.05 for Mn and −1.09 for F. A line's dipole needn't follow from the mean Born charges, since their principal values run from −2.05 to −0.55 for F.", "The remaining notes are on the crystal's structure and ground state.", "The magnetic order is undecided, since the lowest states are too close to rank with confidence."]}, "run_times": {"this_property": ["r²SCAN+U finite-difference Γ-point phonons with their ground state (36 atoms, 30 k-points, spin-polarised): 43 min on 16 vCPUs (Intel Xeon).", "r²SCAN+U single point with Berry-phase polarisation, 56 runs (36 atoms, 48 k-points, spin-polarised): 47 s to 2.4 min each on 16 vCPUs (Intel Xeon), summing to 93 min.", "HSE06 single point (36 atoms, 15 k-points, spin-polarised): 12 min on 16 vCPUs (Intel Xeon).", "HSE06 DFPT permittivity and Born charges with their ground state (36 atoms, 15 k-points, further k-points of its own for the field's response, spin-polarised): 20 min on 32 vCPUs (Intel Xeon).", "Together these used 50 vCPU-hours."]}}